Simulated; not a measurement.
{"material": "amorphous TiO₂ on monolayer MoTe₂", "family": "amorphous insulators on monolayer channels", "design": {"channel": "MoTe2", "host": "Ti", "guest": null, "share": 0.4, "nitrogen": 0}, "what": "one periodic stack of amorphous TiO₂ and monolayer MoTe₂, with two interfaces", "formula": "Mo12Ti47H8O98Te24", "method": "A stack is periodic, with one perfect trigonal prismatic sheet of 12 formula units between the two faces of a film of the insulator. The film was melted and quenched alone by the learned potential PET-MAD, with every mass set to 25 u, and four hydrogens on each face, which extra anions balance (two H₂O in an oxide). Restraints kept it within 21 Å, the anions apart, and each hydrogen on an anion near its face. That potential, with D3's dispersion, laid the sheet on the film and set the stack's height. Then r²SCAN+rVV10 relaxed its atoms for up to about eight steps at Γ, and r²SCAN at one other k-point lined up the sheet and the film's middle by the potentials at their atoms. The insulator's edges are medians over 6 cells of the glass alone, which PET-MAD quenched and r²SCAN relaxed. They are from PBE0 with 1/ε∞ of exact exchange, in one snapshot of PET-MAD's zero-point and 300 K vibrations. The sheet is cut from the 2H crystal, as r²SCAN+rVV10 relaxes that. Its edges are the free sheet's in HSE06, each moved as spin–orbit coupling moves r²SCAN's. The code is our DFT code, but for the crystal, the spin–orbit shifts and the glass's ε∞, which are VASP's.", "check_against_measurements": {"summary": "This method failed its check, against 20 barriers for holes by photoemission on MoS₂ and WS₂ of one or more layers. A change of insulator was 1.31 eV off (root mean square), where 0.5 was allowed and predicting no change gives 1.28. The values were 1.0 eV off, and the worst, one each of TiO₂ and ZnO, 2.5 eV. Three changes of channel on silica were 0.95 eV off, against 0.57. Six conduction edges by internal photoemission were from 0.4 eV too low to 1.4 eV too high. These figures are from before hydrogen was tethered to the anions in the melt. The channel's gap, which the barrier for electrons subtracts, is unchecked, as are the density, the permittivity and the bonds.", "properties": {}}, "caveats": ["The barriers rest on the dipoles of the film's faces, which the potential and the assumed amount of hydrogen set, and the standard errors leave that out. The potential feels no long-range field, and nothing keeps a film unpolarised. So a stack's barriers are for the film's middle, between faces whose own can differ by 2 eV. An insulator that is grown on a sheet may meet it quite differently, and its screening of the sheet's gap isn't included.", "A stack has a gap if r²SCAN gives it over 0.3 eV at its one k-point. The others are averaged in, and the mean is unsound if they are the majority.", "By our own rule, a cell is partly crystallised if its cations' strongest Bragg peak is over half a perfect crystal's. Glassy ones have 0.15 to 0.4 of it, and some lie between.", "The hybrid's gaps of these glasses can miss those of real films by about 2 eV either way. Silica's is 9.9 eV against a measured 8.9 (Afanas'ev and Stesmans, 2000).", "The quick quench leaves defects in some films, such as molecules of water, or silicon with under four anions."], "this_stack": {"electron_barrier_ev": -0.379, "hole_barrier_ev": 3.667, "r2scan_gap_at_one_k_point_ev": 0.5}, "mean_of_all_stacks": {"electron_barrier_ev": -0.216, "hole_barrier_ev": 3.503, "percent_with_a_gap": 81.25}, "partly_crystallised": false, "strongest_bragg_peak_of_the_cations": 0.268, "closest_pair_across_without_hydrogen": {"atoms": "Te–O", "angstrom": 3.1}, "hydrogens_on_no_anion": 0, "quench_ps": 13.8, "structure_from_learned_potential": {"lattice_angstrom": [[12.271, 0.0, 0.0], [-6.135, 10.627, 0.0], [0.0, 0.0, 24.011]], "sites_fractional": [["Mo", 0.1314, 0.6662, 0.0743], ["Te", 0.7987, 0.3339, 0.9993], ["Te", 0.7991, 0.3339, 0.1491], ["Mo", 0.2998, 0.0003, 0.0745], ["Te", 0.9653, 0.6657, 0.9991], ["Te", 0.9646, 0.6669, 0.1496], ["Mo", 0.1323, 0.1692, 0.0735], ["Te", 0.7985, 0.8332, 0.9981], ["Te", 0.7977, 0.8339, 0.1485], ["Mo", 0.2989, 0.5004, 0.0742], ["Te", 0.9664, 0.1681, 0.9985], ["Te", 0.9652, 0.1677, 0.1482], ["Mo", 0.4654, 0.8336, 0.0743], ["Te", 0.1329, 0.5009, 0.9992], ["Te", 0.1321, 0.4999, 0.1495], ["Mo", 0.465, 0.3337, 0.0733], ["Te", 0.1318, 0.9988, 0.0013], ["Te", 0.1287, 0.9997, 0.1465], ["Mo", 0.6315, 0.6675, 0.0732], ["Te", 0.2996, 0.3347, 0.9982], ["Te", 0.2989, 0.3333, 0.149], ["Mo", 0.7999, 0.0007, 0.0731], ["Te", 0.4639, 0.6671, 0.9987], ["Te", 0.466, 0.6671, 0.1489], ["Mo", 0.6321, 0.1675, 0.074], ["Te", 0.2988, 0.8335, 0.9994], ["Te", 0.2976, 0.8322, 0.1488], ["Mo", 0.7987, 0.5006, 0.0742], ["Te", 0.4649, 0.166, 0.9988], ["Te", 0.4658, 0.1686, 0.1485], ["Mo", 0.9622, 0.8308, 0.0737], ["Te", 0.6323, 0.5002, 0.9988], ["Te", 0.6309, 0.5008, 0.148], ["Mo", 0.966, 0.3346, 0.0738], ["Te", 0.6318, 0.0001, 0.9993], ["Te", 0.6344, 0.0009, 0.1483], ["O", 0.9195, 0.661, 0.6859], ["O", 0.8161, 0.4637, 0.7726], ["O", 0.4181, 0.1021, 0.3431], ["O", 0.3988, 0.0356, 0.6985], ["O", 0.8715, 0.1196, 0.574], ["O", 0.5498, 0.2679, 0.4605], ["Ti", 0.4023, 0.5622, 0.6509], ["O", 0.9618, 0.6578, 0.3232], ["O", 0.8548, 0.2468, 0.768], ["O", 0.1319, 0.541, 0.5522], ["O", 0.6436, 0.669, 0.2994], ["Ti", 0.607, 0.7543, 0.3579], ["O", 0.0463, 0.4784, 0.7071], ["Ti", 0.3356, 0.9799, 0.2917], ["O", 0.5472, 0.6965, 0.6734], ["Ti", 0.2038, 0.5071, 0.7611], ["Ti", 0.9401, 0.4216, 0.7662], ["O", 0.615, 0.5261, 0.7775], ["Ti", 0.0536, 0.4051, 0.3411], ["O", 0.0887, 0.9444, 0.6894], ["O", 0.7658, 0.6347, 0.6021], ["O", 0.9432, 0.8509, 0.2741], ["O", 0.6403, 0.4204, 0.6724], ["O", 0.5465, 0.6075, 0.8794], ["O", 0.6963, 0.2277, 0.3766], ["Ti", 0.8253, 0.8153, 0.444], ["O", 0.7412, 0.0944, 0.457], ["O", 0.8059, 0.7367, 0.3763], ["O", 0.325, 0.3044, 0.4294], ["O", 0.4243, 0.6374, 0.4694], ["O", 0.8625, 0.9068, 0.5178], ["Ti", 0.2458, 0.2466, 0.5099], ["O", 0.0828, 0.6492, 0.6251], ["O", 0.1337, 0.3198, 0.319], ["O", 0.6493, 0.2432, 0.7149], ["O", 0.8026, 0.6416, 0.4752], ["Ti", 0.9837, 0.0704, 0.5461], ["Ti", 0.1289, 0.0067, 0.4233], ["O", 0.8258, 0.8149, 0.7261], ["O", 0.5555, 0.9909, 0.6302], ["O", 0.0163, 0.3511, 0.6184], ["Ti", 0.5066, 0.5855, 0.8055], ["O", 0.7501, 0.8736, 0.6281], ["O", 0.985, 0.7696, 0.5738], ["Ti", 0.1756, 0.999, 0.8106], ["O", 0.9455, 0.5637, 0.5317], ["O", 0.136, 0.0295, 0.8797], ["Ti", 0.8219, 0.8085, 0.5832], ["Ti", 0.7934, 0.0204, 0.3951], ["O", 0.2008, 0.5743, 0.4618], ["O", 0.6754, 0.8259, 0.4356], ["O", 0.0976, 0.1132, 0.4784], ["O", 0.2669, 0.0142, 0.4488], ["O", 0.926, 0.328, 0.5066], ["O", 0.1609, 0.5815, 0.3448], ["O", 0.6502, 0.9392, 0.5465], ["O", 0.1763, 0.3482, 0.7512], ["O", 0.0763, 0.4857, 0.8111], ["Ti", 0.2622, 0.3095, 0.3566], ["Ti", 0.1322, 0.5157, 0.635], ["O", 0.1077, 0.8949, 0.361], ["O", 0.0506, 0.8394, 0.7916], ["O", 0.3112, 0.837, 0.6173], ["O", 0.2566, 0.4775, 0.6038], ["O", 0.2774, 0.5863, 0.6892], ["Ti", 0.1642, 0.8108, 0.5874], ["Ti", 0.6172, 0.5404, 0.5593], ["O", 0.2766, 0.2111, 0.6686], ["Ti", 0.4179, 0.4839, 0.445], ["O", 0.0059, 0.8589, 0.4592], ["O", 0.6307, 0.4298, 0.3832], ["O", 0.6559, 0.7121, 0.5419], ["O", 0.1457, 0.1874, 0.5753], ["O", 0.4833, 0.47, 0.6053], ["O", 0.583, 0.0632, 0.7786], ["O", 0.1873, 0.8038, 0.5142], ["O", 0.5048, 0.0368, 0.4369], ["Ti", 0.9094, 0.6006, 0.6158], ["Ti", 0.0882, 0.0001, 0.2976], ["O", 0.2289, 0.0255, 0.2603], ["O", 0.0318, 0.645, 0.4337], ["Ti", 0.8771, 0.2806, 0.5802], ["Ti", 0.6772, 0.2956, 0.6417], ["O", 0.4302, 0.6794, 0.5729], ["Ti", 0.5178, 0.2268, 0.5358], ["O", 0.4498, 0.7291, 0.3578], ["Ti", 0.2843, 0.5575, 0.531], ["Ti", 0.967, 0.8058, 0.7253], ["Ti", 0.7172, 0.1341, 0.7321], ["O", 0.4461, 0.0485, 0.5384], ["O", 0.911, 0.9738, 0.4073], ["O", 0.2333, 0.813, 0.3036], ["O", 0.0411, 0.1022, 0.2642], ["O", 0.3731, 0.2338, 0.5369], ["O", 0.7142, 0.9852, 0.7051], ["O", 0.9322, 0.3777, 0.2908], ["Ti", 0.5426, 0.7704, 0.5185], ["Ti", 0.6794, 0.815, 0.7143], ["O", 0.9837, 0.9757, 0.604], ["Ti", 0.4136, 0.003, 0.6258], ["Ti", 0.8423, 0.7043, 0.3082], ["O", 0.2845, 0.4131, 0.5064], ["Ti", 0.5964, 0.0383, 0.5078], ["O", 0.7237, 0.5255, 0.2836], ["O", 0.2911, 0.4748, 0.3878], ["O", 0.8368, 0.4182, 0.6177], ["O", 0.3387, 0.035, 0.81], ["Ti", 0.9765, 0.7054, 0.4906], ["O", 0.8859, 0.1864, 0.3747], ["Ti", 0.1127, 0.7401, 0.358], ["O", 0.5045, 0.2175, 0.6196], ["Ti", 0.6894, 0.4518, 0.4567], ["O", 0.1826, 0.1311, 0.7749], ["O", 0.1654, 0.1253, 0.3596], ["Ti", 0.2837, 0.2899, 0.7505], ["O", 0.5764, 0.28, 0.8154], ["O", 0.4686, 0.9961, 0.2497], ["O", 0.9971, 0.4032, 0.412], ["O", 0.7658, 0.1866, 0.6481], ["Ti", 0.7121, 0.0109, 0.6218], ["O", 0.5376, 0.5788, 0.3885], ["O", 0.6768, 0.1942, 0.5488], ["Ti", 0.0276, 0.5053, 0.4829], ["O", 0.4528, 0.8588, 0.4963], ["Ti", 0.5384, 0.1746, 0.3964], ["Ti", 0.8288, 0.2647, 0.4277], ["O", 0.4077, 0.3764, 0.3155], ["O", 0.4571, 0.2774, 0.735], ["O", 0.2765, 0.7929, 0.4092], ["Ti", 0.4715, 0.1195, 0.763], ["O", 0.3511, 0.5774, 0.7973], ["O", 0.8056, 0.4097, 0.449], ["O", 0.6046, 0.7474, 0.7805], ["Ti", 0.6506, 0.4109, 0.7555], ["O", 0.4008, 0.4415, 0.7004], ["Ti", 0.5721, 0.4989, 0.3313], ["O", 0.5478, 0.4941, 0.4859], ["O", 0.379, 0.3775, 0.8158], ["O", 0.2364, 0.9924, 0.6002], ["Ti", 0.2962, 0.6324, 0.394], ["O", 0.6983, 0.9248, 0.3377], ["Ti", 0.1568, 0.0627, 0.6348], ["Ti", 0.4552, 0.3363, 0.6622], ["O", 0.6513, 0.4082, 0.5445], ["Ti", 0.3328, 0.9011, 0.4658], ["H", 0.8557, 0.2975, 0.2938], ["H", 0.5333, 0.9876, 0.2685], ["H", 0.0633, 0.1842, 0.2806], ["H", 0.7602, 0.4742, 0.2936], ["H", 0.1523, 0.1132, 0.8871], ["H", 0.6368, 0.2746, 0.8391], ["H", 0.6207, 0.6864, 0.8879], ["H", 0.4338, 0.3454, 0.827]]}, "structure_after_r2scan": {"lattice_angstrom": [[12.271, 0.0, 0.0], [-6.135, 10.627, 0.0], [0.0, 0.0, 24.011]], "sites_fractional": [["Mo", 0.0674, 0.6643, 0.0724], ["Te", 0.7354, 0.3163, 0.9936], ["Te", 0.7336, 0.3128, 0.1509], ["Mo", 0.2514, 0.9812, 0.0722], ["Te", 0.9004, 0.6473, 0.9946], ["Te", 0.9017, 0.6473, 0.1518], ["Mo", 0.067, 0.1661, 0.0729], ["Te", 0.735, 0.8127, 0.9939], ["Te", 0.7337, 0.8153, 0.1512], ["Mo", 0.2521, 0.4816, 0.0721], ["Te", 0.9025, 0.1491, 0.9932], ["Te", 0.8998, 0.1474, 0.1508], ["Mo", 0.3839, 0.797, 0.0713], ["Te", 0.068, 0.4814, 0.0046], ["Te", 0.0681, 0.4805, 0.1398], ["Mo", 0.3838, 0.2983, 0.0719], ["Te", 0.0644, 0.9798, 0.0071], ["Te", 0.0674, 0.9813, 0.1395], ["Mo", 0.5676, 0.6648, 0.0723], ["Te", 0.2338, 0.3142, 0.9937], ["Te", 0.2349, 0.3151, 0.1512], ["Mo", 0.7534, 0.981, 0.0709], ["Te", 0.4011, 0.6475, 0.9934], ["Te", 0.4009, 0.6486, 0.1506], ["Mo", 0.5688, 0.1656, 0.0712], ["Te", 0.2331, 0.8144, 0.9934], ["Te", 0.2346, 0.8146, 0.1502], ["Mo", 0.7515, 0.481, 0.0732], ["Te", 0.4008, 0.1481, 0.9935], ["Te", 0.403, 0.1503, 0.1492], ["Mo", 0.8823, 0.7956, 0.0735], ["Te", 0.5684, 0.4808, 0.0052], ["Te", 0.5669, 0.4812, 0.1404], ["Mo", 0.8837, 0.2972, 0.072], ["Te", 0.5683, 0.9811, 0.0033], ["Te", 0.5706, 0.9807, 0.1367], ["O", 0.9416, 0.6683, 0.6865], ["O", 0.8358, 0.4676, 0.7718], ["O", 0.4229, 0.1136, 0.3454], ["O", 0.4114, 0.041, 0.6996], ["O", 0.8868, 0.1224, 0.5739], ["O", 0.5684, 0.2702, 0.4627], ["Ti", 0.4202, 0.5667, 0.651], ["O", 0.9729, 0.6651, 0.3254], ["O", 0.8714, 0.2483, 0.7703], ["O", 0.1447, 0.5397, 0.5519], ["O", 0.6566, 0.6657, 0.2992], ["Ti", 0.6273, 0.7539, 0.358], ["O", 0.0596, 0.4772, 0.7064], ["Ti", 0.3346, 0.992, 0.2923], ["O", 0.5633, 0.7043, 0.6724], ["Ti", 0.2227, 0.5094, 0.7609], ["Ti", 0.958, 0.423, 0.7667], ["O", 0.6371, 0.531, 0.7772], ["Ti", 0.0731, 0.4237, 0.3403], ["O", 0.1082, 0.9501, 0.6902], ["O", 0.784, 0.6392, 0.602], ["O", 0.9419, 0.8522, 0.2765], ["O", 0.6583, 0.4229, 0.6726], ["O", 0.5592, 0.6099, 0.8786], ["O", 0.709, 0.2298, 0.3765], ["Ti", 0.8375, 0.8147, 0.4459], ["O", 0.7516, 0.1004, 0.4588], ["O", 0.8089, 0.7389, 0.3773], ["O", 0.3353, 0.3086, 0.4295], ["O", 0.4398, 0.6431, 0.4682], ["O", 0.8789, 0.9106, 0.5196], ["Ti", 0.2595, 0.2518, 0.5096], ["O", 0.1012, 0.6523, 0.625], ["O", 0.1442, 0.3298, 0.3198], ["O", 0.6655, 0.2431, 0.7135], ["O", 0.8173, 0.6445, 0.4763], ["Ti", 0.0015, 0.0752, 0.5468], ["Ti", 0.1392, 0.0093, 0.4215], ["O", 0.8454, 0.8209, 0.7235], ["O", 0.576, 0.0079, 0.6338], ["O", 0.0353, 0.3537, 0.6175], ["Ti", 0.5253, 0.5872, 0.8059], ["O", 0.7679, 0.8812, 0.6279], ["O", 0.0039, 0.773, 0.5745], ["Ti", 0.1965, 0.0033, 0.8151], ["O", 0.9613, 0.5669, 0.5323], ["O", 0.1728, 0.0328, 0.886], ["Ti", 0.8408, 0.8149, 0.5851], ["Ti", 0.8048, 0.0193, 0.3979], ["O", 0.2182, 0.583, 0.4624], ["O", 0.6881, 0.8284, 0.4389], ["O", 0.1104, 0.1171, 0.4796], ["O", 0.2778, 0.0186, 0.4495], ["O", 0.9402, 0.3315, 0.506], ["O", 0.1788, 0.5979, 0.3465], ["O", 0.6627, 0.9454, 0.5487], ["O", 0.1937, 0.3502, 0.7495], ["O", 0.0953, 0.489, 0.8105], ["Ti", 0.2693, 0.3126, 0.3562], ["Ti", 0.148, 0.5192, 0.6351], ["O", 0.1205, 0.9046, 0.3604], ["O", 0.0666, 0.8472, 0.7936], ["O", 0.3309, 0.8436, 0.618], ["O", 0.2755, 0.485, 0.6037], ["O", 0.2925, 0.5893, 0.6892], ["Ti", 0.1835, 0.8155, 0.5883], ["Ti", 0.6346, 0.548, 0.5581], ["O", 0.2944, 0.2162, 0.6705], ["Ti", 0.4309, 0.4871, 0.4435], ["O", 0.0181, 0.8605, 0.4595], ["O", 0.6329, 0.419, 0.3835], ["O", 0.6731, 0.7183, 0.5426], ["O", 0.1622, 0.193, 0.5761], ["O", 0.5026, 0.4769, 0.6053], ["O", 0.5986, 0.0652, 0.779], ["O", 0.2054, 0.809, 0.5149], ["O", 0.5168, 0.0453, 0.4366], ["Ti", 0.9255, 0.6047, 0.6167], ["Ti", 0.0862, 0.005, 0.2971], ["O", 0.2252, 0.0324, 0.2597], ["O", 0.0484, 0.6503, 0.4349], ["Ti", 0.8955, 0.2841, 0.5795], ["Ti", 0.6953, 0.2894, 0.6391], ["O", 0.4473, 0.6864, 0.5707], ["Ti", 0.5325, 0.2348, 0.5374], ["O", 0.4701, 0.734, 0.3597], ["Ti", 0.3007, 0.5637, 0.5302], ["Ti", 0.9871, 0.8129, 0.7267], ["Ti", 0.7345, 0.1379, 0.7333], ["O", 0.4642, 0.0557, 0.5384], ["O", 0.9239, 0.9749, 0.4096], ["O", 0.2453, 0.823, 0.3043], ["O", 0.0384, 0.1091, 0.2686], ["O", 0.3877, 0.2399, 0.5366], ["O", 0.7305, 0.9886, 0.7057], ["O", 0.9457, 0.3948, 0.2942], ["Ti", 0.5607, 0.7777, 0.5165], ["Ti", 0.6962, 0.819, 0.7148], ["O", 0.0036, 0.9793, 0.6043], ["Ti", 0.4293, 0.0113, 0.6281], ["Ti", 0.8468, 0.7041, 0.3079], ["O", 0.2996, 0.4189, 0.5063], ["Ti", 0.6084, 0.0434, 0.5082], ["O", 0.7336, 0.5211, 0.2853], ["O", 0.3054, 0.4831, 0.3881], ["O", 0.8524, 0.4213, 0.6188], ["O", 0.3584, 0.0354, 0.8104], ["Ti", 0.9932, 0.7098, 0.4918], ["O", 0.8977, 0.1838, 0.3774], ["Ti", 0.1258, 0.7423, 0.357], ["O", 0.5191, 0.2226, 0.6205], ["Ti", 0.7023, 0.4529, 0.4567], ["O", 0.2043, 0.1349, 0.7782], ["O", 0.1719, 0.132, 0.3608], ["Ti", 0.3012, 0.2911, 0.7503], ["O", 0.5945, 0.2833, 0.8153], ["O", 0.4628, 0.0148, 0.248], ["O", 0.0132, 0.4086, 0.4114], ["O", 0.7918, 0.1926, 0.6501], ["Ti", 0.7287, 0.0169, 0.6225], ["O", 0.551, 0.5772, 0.3876], ["O", 0.6947, 0.2034, 0.5562], ["Ti", 0.043, 0.509, 0.4828], ["O", 0.4742, 0.8685, 0.494], ["Ti", 0.5508, 0.1835, 0.3947], ["Ti", 0.8424, 0.2675, 0.4251], ["O", 0.4148, 0.3756, 0.3159], ["O", 0.4763, 0.2826, 0.7356], ["O", 0.294, 0.8022, 0.4095], ["Ti", 0.4896, 0.1238, 0.7648], ["O", 0.37, 0.5798, 0.7959], ["O", 0.8217, 0.4161, 0.4481], ["O", 0.6243, 0.7509, 0.7799], ["Ti", 0.6701, 0.4143, 0.7553], ["O", 0.4217, 0.4487, 0.7006], ["Ti", 0.5813, 0.4924, 0.3303], ["O", 0.5619, 0.4992, 0.4854], ["O", 0.3998, 0.3842, 0.8142], ["O", 0.2542, 0.9981, 0.6006], ["Ti", 0.318, 0.6446, 0.3956], ["O", 0.7181, 0.9233, 0.3395], ["Ti", 0.1753, 0.0691, 0.6359], ["Ti", 0.4799, 0.3461, 0.6638], ["O", 0.6677, 0.4139, 0.5436], ["Ti", 0.3481, 0.9121, 0.4648], ["H", 0.8863, 0.3125, 0.2797], ["H", 0.5007, 0.9623, 0.2464], ["H", 0.0629, 0.1932, 0.2833], ["H", 0.7732, 0.4711, 0.2923], ["H", 0.2008, 0.1162, 0.9004], ["H", 0.6488, 0.2792, 0.8433], ["H", 0.6322, 0.6825, 0.8941], ["H", 0.4505, 0.3504, 0.829]]}, "definitions": "The barrier for holes is the channel's valence edge less the insulator's, and that for electrons is the insulator's conduction edge less the channel's. By our own rule, the glass's valence edge passes over one filled level for every 20 anions, which in oxides usually puts it 0.2 to 0.7 eV under the highest, and with nitrogen can put it further. Its conduction edge passes over up to as many empty levels that are spread over fewer than ten atoms.", "run_times": ["r²SCAN and HSE06 on the channel in our DFT code, 2 runs (3 to 12 atoms): 17 to 235 s each on 16 vCPUs (AMD EPYC, Intel Xeon).", "melt, quench and vibrations of the glass with PET-MAD, 6 runs (105 atoms): 1,273 to 3,228 s each on 4 vCPUs (AMD EPYC, Intel Xeon).", "r²SCAN relaxation of the glass in our DFT code, 6 runs (105 atoms): 143 to 1,404 s each on 16 vCPUs (AMD EPYC, Intel Xeon).", "levels of the glass in our DFT code, once with HSE06 and twice with dielectric-dependent PBE0, 6 runs (105 atoms): 282 to 732 s each on 16 vCPUs (AMD EPYC).", "melt and quench of the film with PET-MAD, 16 runs (153 atoms): 1,891 to 3,538 s each on 4 vCPUs (AMD EPYC).", "relaxation of the sheet on the film with PET-MAD and D3, 16 runs (189 atoms): 398 to 730 s each on 4 vCPUs (AMD EPYC, Intel Xeon).", "r²SCAN+rVV10 relaxation of the stack in our DFT code, 16 runs (189 atoms): 118 to 312 s each on 16 vCPUs (AMD EPYC, Intel Xeon)."]}